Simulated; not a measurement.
{"formula": "FeNiIr4Ga2", "space_group": "P4/mmm", "property": "band gap", "method": {"name": "HSE06, without phonons or spin–orbit coupling", "program": "dft", "known_error": "In our tests HSE06 closed several narrow gaps, of up to 0.3 eV, and an optical one of 0.75 eV. A zero can also be false where the real crystal has a lower symmetry."}, "notes": ["The remaining notes are on the crystal's structure and ground state.", "r²SCAN puts the magnetic metals Cr, Fe and Co too low in energy beside many of their compounds, so one that has been made can seem unstable, most of all where that element is among its competing phases.", "r²SCAN can give a metal moments that are too large, or that the real one lacks, and can choose the wrong order."], "values": {"band_gap_eV": 0.0}, "structure": {"cell": {"a": 4.241, "c": 5.978}, "sites": [["Fe", "1a", 0, 0, 0], ["Ni", "1d", 0.5, 0.5, 0.5], ["Ir", "4i", 0, 0.5, 0.251], ["Ga", "1b", 0, 0, 0.5], ["Ga", "1c", 0.5, 0.5, 0]], "relaxed_in": "r²SCAN", "starting_structure": "a calculated one from the Open Quantum Materials Database"}, "ground_state": {"method": "r²SCAN", "program": "dft", "energy_above_hull_meV_per_atom": 8, "band_gap_eV": 0.0, "band_gap_with_spin_orbit_eV": 0.0, "magnetic_order": "ferromagnetic"}, "notes_on_the_results": {"notes": ["Neither spin has a gap at the Fermi level in HSE06."]}, "run_times": {"this_property": ["HSE06 single point with band energies (8 atoms, 245 k-points, bands at 9 k-points, spin-polarised): 7.0 min on 16 vCPUs (AMD EPYC).", "HSE06 single point (8 atoms, 245 k-points, spin-polarised): 61 s on 16 vCPUs (AMD EPYC).", "Together these used 2.1 vCPU-hours."]}}